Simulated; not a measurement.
{"formula": "SeO2", "space_group": "P4_2/mbc", "property": "the cohesive energy", "method": {"name": "diffusion Monte Carlo on cohesion, starting from the crystal as relaxed in r²SCAN+rVV10", "program": "QMCPACK 4.4.0; Quantum ESPRESSO 7.5", "as_run": ["QMCPACK calculated the energy by diffusion Monte Carlo, with the nodes of LDA's orbitals, for the structure that r²SCAN+rVV10 relaxed, and moved no atom."], "by_quantity": ["cohesive energy: diffusion Monte Carlo"], "in_general": "Fixed-node diffusion Monte Carlo on LDA's orbitals with ccECP pseudopotentials, extrapolated from two supercells and two time steps, without vibrations or spin–orbit coupling. In our tests this set-up missed twelve simple crystals' measurements without zero-point energy (Goldzak et al., 2022) by 0.05 eV per atom on average and 0.12 at most. r²SCAN's average was 0.06. This set-up missed some compounds of Ti or later groups' metals by up to 0.8. Quantum ESPRESSO gives the crystal's orbitals and size corrections, and QMCPACK its energy. The free atoms are QMCPACK's on PySCF's orbitals, or PySCF's alone for H, Li, Be, Na and Mg. Our own scripts extrapolate the energies.", "caveats": ["The error is that of the walks' statistics and of the extrapolation from two supercells to an endless crystal, with an allowance for the fixed nodes and the pseudopotentials. That allowance, 0.06 eV per atom, mostly cancels between two forms of one formula. But a run scatters by about 0.02, or about its statistical error where that is larger, and such scatter doesn't cancel."]}, "notes": ["QMCPACK calculated the energy by diffusion Monte Carlo, with the nodes of LDA's orbitals, for the structure that r²SCAN+rVV10 relaxed, and moved no atom.", "The error is that of the walks' statistics and of the extrapolation from two supercells to an endless crystal, with an allowance for the fixed nodes and the pseudopotentials. That allowance, 0.06 eV per atom, mostly cancels between two forms of one formula. But a run scatters by about 0.02, or about its statistical error where that is larger, and such scatter doesn't cancel. The statistical error is a chosen aim, which longer walks would lower."], "caution": "Some of these results are doubtful; see the notes after them.", "values": {"cohesive_energy_by_diffusion_Monte_Carlo_in_eV_per_atom": 3.29, "correction_by_diffusion_Monte_Carlo_to_the_cohesive_energy_in_eV_per_atom": -0.26}, "structure": {"cell": {"a": 8.283, "c": 5.065}, "sites": [["Se", "8h", 0.1352, 0.207, 0], ["O", "8g", 0.3622, 0.8622, 0.25], ["O", "8h", 0.0586, 0.8278, 0]], "relaxed_in": "r²SCAN+rVV10", "starting_structure": "a measured one from the Crystallography Open Database"}, "notes_on_the_results": {"notes": ["Cohesive energy by diffusion Monte Carlo: 3.29 ± 0.07 eV per atom, from free atoms with the same pseudopotentials, without zero-point motion.", "r²SCAN+rVV10 itself gives 3.55 eV per atom, so the correction by diffusion Monte Carlo is −0.26 ± 0.07.", "The walks were in supercells of 24 and 72 atoms at a time step of 0.025 Ha⁻¹, and in the smaller at 0.05 too. Their cohesive energies were first corrected in LDA, by +0.041 and +0.000 eV per atom for their k-points, and by −0.274 and −0.091 for their size, after Kwee, Zhang and Krakauer (2008). The extrapolation to an endless crystal then changes the larger's by +0.022, and that to no time step by −0.075. The walks' statistics alone give an error of 0.024. Spin–orbit coupling, which is left out, lowers the free atoms by about 0.04 eV per atom, by measured or calculated levels, so the cohesive energy of SeO₂ is too high by up to about that much, here and in a functional alike. In our tests this set-up bound five compounds with bonds of Se, Br, Te or I to O too weakly, by up to 0.14 eV per atom once spin–orbit coupling was allowed for, and bonds of these elements to F may be alike, so the cohesive energy of SeO₂ may be too low by as much."], "on_the_method": {"caveats": ["Spin–orbit coupling, which is left out, lowers the free atoms by about 0.04 eV per atom, by measured or calculated levels, so the cohesive energy of SeO₂ is too high by up to about that much, here and in a functional alike. In our tests this set-up bound five compounds with bonds of Se, Br, Te or I to O too weakly, by up to 0.14 eV per atom once spin–orbit coupling was allowed for, and bonds of these elements to F may be alike, so the cohesive energy of SeO₂ may be too low by as much."], "uncertainty_of_the_calculation": {"cohesive energy": "0.07 eV per atom"}}}, "run_times": {"this_calculation": ["Quantum ESPRESSO, LDA ground states without and with the KZK finite-size correction (24 atoms, 4×4×4 k-mesh, 420 Ry cutoff): 14 min on 32 vCPUs (Intel Xeon)."]}}